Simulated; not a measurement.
{"material": "amorphous Y₀.₈Zr₀.₂O₁.₁₆N₀.₂₉ on 4H-SiC", "family": "amorphous insulators on GaN and silicon carbide", "design": {"channel": "4H-SiC", "host": "Y", "guest": "Zr", "share": 0.2, "nitrogen": 0.2}, "what": "one periodic stack of amorphous Y₀.₈Zr₀.₂O₁.₁₆N₀.₂₉ and 4H-SiC(0001), with two interfaces", "formula": "Y32Zr8C120H24N14O55Si120", "method": "Quenched from the melt with the learned potential PET-MAD, and partly relaxed in r²SCAN with the channel's inner planes held. The barriers use this stack's line-up, HSE06 edges for the channel, and dielectric-dependent PBE0 edges for the vibrating glass. The channel is two mirrored halves, whose backs are capped with hydrogen and face each other across a gap.", "check_against_measurements": {"summary": "Barriers for holes were compared with 18 photoemission values from three groups, mostly of simple oxides on GaN. A change of insulator within one group's values was 0.63 eV off, against 1.03 eV for predicting no change, but among the metal oxides alone it was hardly better than predicting no change. Barriers for electrons failed the same check (1.6 eV off, no better than no change), and oxynitrides, the interface's own dipole and the other properties are unchecked.", "properties": {"barrier for holes": {"bar": "missed, with an error in a change of 0.63 eV, where 0.5 was allowed and predicting no change gives 1.03", "least_change_taken_as_resolved": "0.65 eV"}}, "failed": {"barrier for electrons": "an error in a change of 1.63 eV, against a bar of 0.50 and 1.60 for predicting no change"}}, "known_limit": "Against 12 measured cases on GaN and SiC, ten of this method's conduction edges were within about 0.8 eV, as often high as low. MgO's was about 3 eV too low, and that of an oxide of Al and Ti 1.5 eV too high. So a change in the barrier for electrons between insulators was no better than predicting none.", "caveats": ["By our own rule, a cell is partly crystallised if its cations' strongest Bragg peak is over half a perfect crystal's. Glassy ones have 0.15 to 0.4 of it, and some lie between.", "The hybrid's gaps of these glasses can miss those of real films by about 2 eV either way. Silica's is 9.9 eV against a measured 8.9 (Afanas'ev and Stesmans, 2000), and MgO's barriers on GaN are 2.3 eV for holes and 0.1 for electrons, against a measured 1.2 and 2.8 (Supardan and colleagues, 2019)."], "quench_ps": 13.8, "partly_crystallised": false, "strongest_bragg_peak_of_the_cations": 0.273, "barriers_ev": {"electrons": 0.287, "holes": 0.568}, "r2scan_gap_at_one_k_point_ev": 1.361, "largest_force_left_ev_angstrom": 0.074, "structure_from_learned_potential": {"lattice_angstrom": [[9.228, 5.328, 0.0], [-9.228, 5.328, 0.0], [0.0, 0.0, 46.874]], "sites_fractional": [["Si", 0.995, 0.4998, 0.5847], ["Si", 0.1665, 0.8334, 0.5867], ["Si", 0.0063, 0.0077, 0.5883], ["Si", 0.1647, 0.3419, 0.5841], ["Si", 0.3306, 0.6698, 0.579], ["Si", 0.3358, 0.1656, 0.5835], ["Si", 0.496, 0.4947, 0.5861], ["Si", 0.663, 0.8322, 0.5853], ["Si", 0.4969, 0.002, 0.5842], ["Si", 0.6651, 0.3363, 0.5874], ["Si", 0.8339, 0.668, 0.5855], ["Si", 0.8308, 0.1662, 0.5847], ["C", 0.1617, 0.6654, 0.5707], ["C", 0.3309, 0.9977, 0.5704], ["C", 0.1692, 0.1739, 0.5722], ["C", 0.3335, 0.5025, 0.5705], ["C", 0.5006, 0.8368, 0.5706], ["C", 0.5008, 0.3337, 0.5711], ["C", 0.6639, 0.6655, 0.5724], ["C", 0.8326, 0.9991, 0.5725], ["C", 0.6652, 0.1689, 0.572], ["C", 0.8309, 0.5007, 0.5716], ["C", 0.0008, 0.8369, 0.5725], ["C", 0.9964, 0.334, 0.571], ["Si", 0.1651, 0.6665, 0.5305], ["Si", 0.3326, 0.9995, 0.5308], ["Si", 0.1666, 0.1676, 0.5315], ["Si", 0.3335, 0.4998, 0.5303], ["Si", 0.5006, 0.8342, 0.5303], ["Si", 0.5009, 0.3337, 0.5312], ["Si", 0.6665, 0.6665, 0.5316], ["Si", 0.8335, 0.9994, 0.5317], ["Si", 0.6663, 0.1677, 0.5315], ["Si", 0.8324, 0.5, 0.5314], ["Si", 0.0002, 0.8345, 0.532], ["Si", 0.999, 0.3331, 0.5309], ["C", 0.1667, 0.5, 0.5176], ["C", 0.3333, 0.8333, 0.5176], ["C", 0.1667, 1.0, 0.5176], ["C", 0.3333, 0.3333, 0.5176], ["C", 0.5, 0.6667, 0.5176], ["C", 0.5, 0.1667, 0.5176], ["C", 0.6667, 0.5, 0.5176], ["C", 0.8333, 0.8333, 0.5176], ["C", 0.6667, 1.0, 0.5176], ["C", 0.8333, 0.3333, 0.5176], ["C", 0.0, 0.6667, 0.5176], ["C", 0.0, 0.1667, 0.5176], ["Si", 0.1667, 0.5, 0.4772], ["Si", 0.3333, 0.8333, 0.4772], ["Si", 0.1667, 1.0, 0.4772], ["Si", 0.3333, 0.3333, 0.4772], ["Si", 0.5, 0.6667, 0.4772], ["Si", 0.5, 0.1667, 0.4772], ["Si", 0.6667, 0.5, 0.4772], ["Si", 0.8333, 0.8333, 0.4772], ["Si", 0.6667, 1.0, 0.4772], ["Si", 0.8333, 0.3333, 0.4772], ["Si", 0.0, 0.6667, 0.4772], ["Si", 0.0, 0.1667, 0.4772], ["C", 0.1667, 0.6667, 0.4637], ["C", 0.3333, 0.0, 0.4637], ["C", 0.1667, 0.1667, 0.4637], ["C", 0.3333, 0.5, 0.4637], ["C", 0.5, 0.8333, 0.4637], ["C", 0.5, 0.3333, 0.4637], ["C", 0.6667, 0.6667, 0.4637], ["C", 0.8333, 0.0, 0.4637], ["C", 0.6667, 0.1667, 0.4637], ["C", 0.8333, 0.5, 0.4637], ["C", 0.0, 0.8333, 0.4637], ["C", 0.0, 0.3333, 0.4637], ["Si", 0.1667, 0.6667, 0.4235], ["Si", 0.3333, 0.0, 0.4235], ["Si", 0.1667, 0.1667, 0.4235], ["Si", 0.3333, 0.5, 0.4235], ["Si", 0.5, 0.8333, 0.4235], ["Si", 0.5, 0.3333, 0.4235], ["Si", 0.6667, 0.6667, 0.4235], ["Si", 0.8333, 0.0, 0.4235], ["Si", 0.6667, 0.1667, 0.4235], ["Si", 0.8333, 0.5, 0.4235], ["Si", 0.0, 0.8333, 0.4235], ["Si", 0.0, 0.3333, 0.4235], ["C", 1.0, 0.5, 0.4102], ["C", 0.1667, 0.8333, 0.4102], ["C", 0.0, 0.0, 0.4102], ["C", 0.1667, 0.3333, 0.4102], ["C", 0.3333, 0.6667, 0.4102], ["C", 0.3333, 0.1667, 0.4102], ["C", 0.5, 0.5, 0.4102], ["C", 0.6667, 0.8333, 0.4102], ["C", 0.5, 1.0, 0.4102], ["C", 0.6667, 0.3333, 0.4102], ["C", 0.8333, 0.6667, 0.4102], ["C", 0.8333, 0.1667, 0.4102], ["Si", 1.0, 0.5, 0.3698], ["Si", 0.1667, 0.8333, 0.3698], ["Si", 0.0, 0.0, 0.3698], ["Si", 0.1667, 0.3333, 0.3698], ["Si", 0.3333, 0.6667, 0.3698], ["Si", 0.3333, 0.1667, 0.3698], ["Si", 0.5, 0.5, 0.3698], ["Si", 0.6667, 0.8333, 0.3698], ["Si", 0.5, 1.0, 0.3698], ["Si", 0.6667, 0.3333, 0.3698], ["Si", 0.8333, 0.6667, 0.3698], ["Si", 0.8333, 0.1667, 0.3698], ["C", 0.1667, 0.6667, 0.3563], ["C", 0.3333, 0.0, 0.3563], ["C", 0.1667, 0.1667, 0.3563], ["C", 0.3333, 0.5, 0.3563], ["C", 0.5, 0.8333, 0.3563], ["C", 0.5, 0.3333, 0.3563], ["C", 0.6667, 0.6667, 0.3563], ["C", 0.8333, 0.0, 0.3563], ["C", 0.6667, 0.1667, 0.3563], ["C", 0.8333, 0.5, 0.3563], ["C", 0.0, 0.8333, 0.3563], ["C", 0.0, 0.3333, 0.3563], ["H", 0.1667, 0.6667, 0.3335], ["H", 0.3333, 0.0, 0.3335], ["H", 0.1667, 0.1667, 0.3335], ["H", 0.3333, 0.5, 0.3335], ["H", 0.5, 0.8333, 0.3335], ["H", 0.5, 0.3333, 0.3335], ["H", 0.6667, 0.6667, 0.3335], ["H", 0.8333, 0.0, 0.3335], ["H", 0.6667, 0.1667, 0.3335], ["H", 0.8333, 0.5, 0.3335], ["H", 0.0, 0.8333, 0.3335], ["H", 0.0, 0.3333, 0.3335], ["Si", 0.9942, 0.5019, 0.9999], ["Si", 0.1722, 0.8351, 0.9996], ["Si", 0.0022, 0.0029, 0.9988], ["Si", 0.1678, 0.3405, 0.9992], ["Si", 0.3388, 0.6723, 0.0008], ["Si", 0.3294, 0.1678, 0.9988], ["Si", 0.5019, 0.5048, 0.001], ["Si", 0.6698, 0.8402, 0.9998], ["Si", 0.5009, 0.0059, 0.9982], ["Si", 0.6638, 0.3373, 0.9997], ["Si", 0.8385, 0.675, 0.9999], ["Si", 0.8384, 0.1712, 0.0001], ["C", 0.1671, 0.6659, 0.0131], ["C", 0.3348, 0.0041, 0.0133], ["C", 0.1657, 0.1719, 0.0127], ["C", 0.3341, 0.5035, 0.0138], ["C", 0.5019, 0.8391, 0.0136], ["C", 0.4972, 0.3348, 0.0134], ["C", 0.67, 0.6723, 0.0135], ["C", 0.837, 0.0038, 0.0136], ["C", 0.6697, 0.1719, 0.0128], ["C", 0.8309, 0.5038, 0.0136], ["C", 0.0052, 0.8386, 0.0133], ["C", 0.0016, 0.3387, 0.0134], ["Si", 0.1667, 0.6665, 0.0535], ["Si", 0.3337, 0.0008, 0.0532], ["Si", 0.1662, 0.1674, 0.0531], ["Si", 0.3336, 0.5002, 0.0538], ["Si", 0.5003, 0.8347, 0.0535], ["Si", 0.4993, 0.3333, 0.0535], ["Si", 0.6669, 0.6671, 0.0536], ["Si", 0.8341, 0.0005, 0.0535], ["Si", 0.6671, 0.1674, 0.0531], ["Si", 0.8328, 0.5005, 0.0536], ["Si", 0.0011, 0.8346, 0.0534], ["Si", 0.0002, 0.3342, 0.0536], ["C", 0.1667, 0.5, 0.067], ["C", 0.3333, 0.8333, 0.067], ["C", 0.1667, 1.0, 0.067], ["C", 0.3333, 0.3333, 0.067], ["C", 0.5, 0.6667, 0.067], ["C", 0.5, 0.1667, 0.067], ["C", 0.6667, 0.5, 0.067], ["C", 0.8333, 0.8333, 0.067], ["C", 0.6667, 1.0, 0.067], ["C", 0.8333, 0.3333, 0.067], ["C", 0.0, 0.6667, 0.067], ["C", 0.0, 0.1667, 0.067], ["Si", 0.1667, 0.5, 0.1074], ["Si", 0.3333, 0.8333, 0.1074], ["Si", 0.1667, 1.0, 0.1074], ["Si", 0.3333, 0.3333, 0.1074], ["Si", 0.5, 0.6667, 0.1074], ["Si", 0.5, 0.1667, 0.1074], ["Si", 0.6667, 0.5, 0.1074], ["Si", 0.8333, 0.8333, 0.1074], ["Si", 0.6667, 1.0, 0.1074], ["Si", 0.8333, 0.3333, 0.1074], ["Si", 0.0, 0.6667, 0.1074], ["Si", 0.0, 0.1667, 0.1074], ["C", 0.1667, 0.6667, 0.1209], ["C", 0.3333, 0.0, 0.1209], ["C", 0.1667, 0.1667, 0.1209], ["C", 0.3333, 0.5, 0.1209], ["C", 0.5, 0.8333, 0.1209], ["C", 0.5, 0.3333, 0.1209], ["C", 0.6667, 0.6667, 0.1209], ["C", 0.8333, 0.0, 0.1209], ["C", 0.6667, 0.1667, 0.1209], ["C", 0.8333, 0.5, 0.1209], ["C", 0.0, 0.8333, 0.1209], ["C", 0.0, 0.3333, 0.1209], ["Si", 0.1667, 0.6667, 0.1612], ["Si", 0.3333, 0.0, 0.1612], ["Si", 0.1667, 0.1667, 0.1612], ["Si", 0.3333, 0.5, 0.1612], ["Si", 0.5, 0.8333, 0.1612], ["Si", 0.5, 0.3333, 0.1612], ["Si", 0.6667, 0.6667, 0.1612], ["Si", 0.8333, 0.0, 0.1612], ["Si", 0.6667, 0.1667, 0.1612], ["Si", 0.8333, 0.5, 0.1612], ["Si", 0.0, 0.8333, 0.1612], ["Si", 0.0, 0.3333, 0.1612], ["C", 1.0, 0.5, 0.1745], ["C", 0.1667, 0.8333, 0.1745], ["C", 0.0, 0.0, 0.1745], ["C", 0.1667, 0.3333, 0.1745], ["C", 0.3333, 0.6667, 0.1745], ["C", 0.3333, 0.1667, 0.1745], ["C", 0.5, 0.5, 0.1745], ["C", 0.6667, 0.8333, 0.1745], ["C", 0.5, 1.0, 0.1745], ["C", 0.6667, 0.3333, 0.1745], ["C", 0.8333, 0.6667, 0.1745], ["C", 0.8333, 0.1667, 0.1745], ["Si", 1.0, 0.5, 0.2149], ["Si", 0.1667, 0.8333, 0.2149], ["Si", 0.0, 0.0, 0.2149], ["Si", 0.1667, 0.3333, 0.2149], ["Si", 0.3333, 0.6667, 0.2149], ["Si", 0.3333, 0.1667, 0.2149], ["Si", 0.5, 0.5, 0.2149], ["Si", 0.6667, 0.8333, 0.2149], ["Si", 0.5, 1.0, 0.2149], ["Si", 0.6667, 0.3333, 0.2149], ["Si", 0.8333, 0.6667, 0.2149], ["Si", 0.8333, 0.1667, 0.2149], ["C", 0.1667, 0.6667, 0.2283], ["C", 0.3333, 0.0, 0.2283], ["C", 0.1667, 0.1667, 0.2283], ["C", 0.3333, 0.5, 0.2283], ["C", 0.5, 0.8333, 0.2283], ["C", 0.5, 0.3333, 0.2283], ["C", 0.6667, 0.6667, 0.2283], ["C", 0.8333, 0.0, 0.2283], ["C", 0.6667, 0.1667, 0.2283], ["C", 0.8333, 0.5, 0.2283], ["C", 0.0, 0.8333, 0.2283], ["C", 0.0, 0.3333, 0.2283], ["H", 0.1667, 0.6667, 0.2511], ["H", 0.3333, 0.0, 0.2511], ["H", 0.1667, 0.1667, 0.2511], ["H", 0.3333, 0.5, 0.2511], ["H", 0.5, 0.8333, 0.2511], ["H", 0.5, 0.3333, 0.2511], ["H", 0.6667, 0.6667, 0.2511], ["H", 0.8333, 0.0, 0.2511], ["H", 0.6667, 0.1667, 0.2511], ["H", 0.8333, 0.5, 0.2511], ["H", 0.0, 0.8333, 0.2511], ["H", 0.0, 0.3333, 0.2511], ["O", 0.4593, 0.2998, 0.8966], ["Zr", 0.9026, 0.772, 0.7177], ["Y", 0.475, 0.1714, 0.9339], ["Y", 0.9791, 0.6197, 0.8684], ["Y", 0.2225, 0.2297, 0.6432], ["Y", 0.4233, 0.7707, 0.811], ["O", 0.8444, 0.6845, 0.677], ["Y", 0.2585, 0.8197, 0.7186], ["O", 0.1817, 0.8251, 0.9655], ["O", 0.1928, 0.6528, 0.8626], ["O", 0.1135, 0.0728, 0.9044], ["Y", 0.792, 0.2621, 0.7582], ["Zr", 0.9312, 0.1293, 0.8272], ["O", 0.6342, 0.7987, 0.7982], ["N", 0.0392, 0.3721, 0.9031], ["O", 0.6459, 0.8283, 0.621], ["O", 0.3653, 0.1668, 0.827], ["N", 0.9943, 0.3473, 0.8426], ["O", 0.8329, 0.6653, 0.6206], ["O", 0.1638, 0.3564, 0.9641], ["Y", 0.2192, 0.1121, 0.7106], ["N", 0.669, 0.8473, 0.964], ["O", 0.7852, 0.4133, 0.8696], ["O", 0.7471, 0.9232, 0.6788], ["O", 0.492, 0.8494, 0.8533], ["N", 0.698, 0.7022, 0.7347], ["O", 0.4655, 0.939, 0.6817], ["O", 0.3631, 0.0431, 0.7345], ["O", 0.6272, 0.5802, 0.9215], ["O", 0.3433, 0.1538, 0.6178], ["Y", 0.563, 0.1622, 0.7049], ["N", 0.1745, 0.8196, 0.6222], ["O", 0.2789, 0.8498, 0.7915], ["Y", 0.7525, 0.3923, 0.8207], ["O", 0.6506, 0.346, 0.965], ["N", 0.0204, 0.0269, 0.6243], ["Y", 0.3686, 0.8112, 0.8898], ["O", 0.9053, 0.6446, 0.8276], ["N", 0.4711, 0.4795, 0.622], ["O", 0.9283, 0.4658, 0.7868], ["O", 0.8657, 0.1404, 0.7879], ["O", 0.833, 0.0722, 0.9059], ["O", 0.9958, 0.6801, 0.9122], ["Y", 0.5883, 0.4395, 0.6552], ["Y", 0.902, 0.123, 0.7064], ["Y", 0.7979, 0.5177, 0.9365], ["O", 0.9758, 0.4973, 0.965], ["N", 0.3597, 0.5741, 0.9051], ["Zr", 0.7675, 0.7355, 0.8206], ["O", 0.1333, 0.2311, 0.8086], ["O", 0.6291, 0.4989, 0.803], ["O", 0.5637, 0.8493, 0.9133], ["O", 0.7528, 0.1006, 0.8527], ["O", 0.1179, 0.5528, 0.6748], ["O", 0.3088, 0.3671, 0.8598], ["Y", 0.2123, 0.4711, 0.7063], ["O", 0.9, 0.8104, 0.7846], ["O", 0.9902, 0.4984, 0.6196], ["Y", 0.3946, 0.0984, 0.7841], ["O", 0.0292, 0.3381, 0.74], ["Zr", 0.8323, 0.2531, 0.8836], ["Y", 0.0954, 0.8967, 0.9332], ["N", 0.439, 0.5688, 0.68], ["Y", 0.7949, 0.9237, 0.7642], ["Y", 0.5594, 0.7624, 0.7075], ["Y", 0.705, 0.8951, 0.873], ["Y", 0.3851, 0.61, 0.6392], ["Y", 0.8388, 0.8451, 0.6459], ["O", 0.7048, 0.0475, 0.7352], ["O", 0.3199, 0.1642, 0.9644], ["Y", 0.0189, 0.6687, 0.6511], ["O", 0.1558, 0.8962, 0.686], ["N", 0.5123, 0.0207, 0.9624], ["Y", 0.037, 0.7138, 0.7859], ["O", 0.3491, 0.6635, 0.9655], ["O", 0.6264, 0.6491, 0.8581], ["Zr", 0.172, 0.4506, 0.8677], ["O", 0.6244, 0.2161, 0.7904], ["O", 0.4946, 0.9935, 0.619], ["N", 0.9807, 0.9843, 0.7268], ["O", 0.7782, 0.2137, 0.6782], ["Y", 0.0318, 0.1752, 0.932], ["O", 0.3133, 0.9789, 0.9021], ["O", 0.6804, 0.352, 0.7325], ["Y", 0.3317, 0.995, 0.6497], ["Y", 0.98, 0.3373, 0.6505], ["Zr", 0.6775, 0.0255, 0.9409], ["Y", 0.1563, 0.5299, 0.9385], ["Y", 0.3713, 0.3677, 0.8128], ["O", 0.3006, 0.5401, 0.8069], ["Y", 0.6583, 0.0232, 0.6498], ["O", 0.3463, 0.6828, 0.7292], ["O", 0.3854, 0.3006, 0.7669], ["O", 0.6853, 0.2083, 0.9159], ["Zr", 0.4899, 0.4998, 0.8867], ["O", 0.6633, 0.3455, 0.6219], ["O", 0.855, 0.1686, 0.9653], ["Y", 0.601, 0.4751, 0.7552], ["O", 0.8502, 0.6857, 0.9654], ["O", 0.0407, 0.7188, 0.7387], ["N", 0.1103, 0.253, 0.6819], ["O", 0.1663, 0.3727, 0.6194], ["Y", 0.2827, 0.1357, 0.8723], ["N", 0.4167, 0.2182, 0.6778], ["O", 0.8302, 0.1697, 0.6197], ["Y", 0.0933, 0.3899, 0.7874], ["N", 0.8824, 0.9264, 0.8422], ["O", 0.0105, 0.0054, 0.9639], ["Zr", 0.5238, 0.6761, 0.9412]]}, "structure_after_r2scan": {"lattice_angstrom": [[9.228, 5.328, 0.0], [-9.228, 5.328, 0.0], [0.0, 0.0, 46.874]], "sites_fractional": [["Si", 0.9941, 0.4962, 0.5846], ["Si", 0.1676, 0.8312, 0.5863], ["Si", 0.0044, 0.003, 0.5881], ["Si", 0.1638, 0.3389, 0.5843], ["Si", 0.33, 0.6674, 0.5758], ["Si", 0.3366, 0.1645, 0.5836], ["Si", 0.4982, 0.4941, 0.586], ["Si", 0.664, 0.8295, 0.5851], ["Si", 0.4979, 0.0012, 0.5841], ["Si", 0.6654, 0.3344, 0.5871], ["Si", 0.835, 0.6657, 0.585], ["Si", 0.8305, 0.1639, 0.5848], ["C", 0.1613, 0.6629, 0.5705], ["C", 0.3318, 0.9967, 0.5704], ["C", 0.1688, 0.1713, 0.5725], ["C", 0.3333, 0.5007, 0.5708], ["C", 0.5001, 0.8341, 0.5709], ["C", 0.5008, 0.3323, 0.571], ["C", 0.6652, 0.6643, 0.5722], ["C", 0.8322, 0.9973, 0.5725], ["C", 0.6658, 0.1673, 0.5719], ["C", 0.8313, 0.4987, 0.5714], ["C", 0.0016, 0.8348, 0.5723], ["C", 0.9963, 0.3315, 0.5711], ["Si", 0.1646, 0.6659, 0.53], ["Si", 0.3328, 0.9997, 0.5309], ["Si", 0.1663, 0.167, 0.5317], ["Si", 0.3335, 0.4994, 0.53], ["Si", 0.5009, 0.8342, 0.5299], ["Si", 0.5012, 0.3335, 0.5313], ["Si", 0.6672, 0.6662, 0.5316], ["Si", 0.8337, 0.9989, 0.5318], ["Si", 0.6663, 0.1677, 0.5315], ["Si", 0.8323, 0.4991, 0.5314], ["Si", 0.0006, 0.8344, 0.5319], ["Si", 0.9986, 0.3323, 0.531], ["C", 0.1667, 0.5, 0.5176], ["C", 0.3333, 0.8333, 0.5176], ["C", 0.1667, 1.0, 0.5176], ["C", 0.3333, 0.3333, 0.5176], ["C", 0.5, 0.6667, 0.5176], ["C", 0.5, 0.1667, 0.5176], ["C", 0.6667, 0.5, 0.5176], ["C", 0.8333, 0.8333, 0.5176], ["C", 0.6667, 1.0, 0.5176], ["C", 0.8333, 0.3333, 0.5176], ["C", 0.0, 0.6667, 0.5176], ["C", 0.0, 0.1667, 0.5176], ["Si", 0.1667, 0.5, 0.4772], ["Si", 0.3333, 0.8333, 0.4772], ["Si", 0.1667, 1.0, 0.4772], ["Si", 0.3333, 0.3333, 0.4772], ["Si", 0.5, 0.6667, 0.4772], ["Si", 0.5, 0.1667, 0.4772], ["Si", 0.6667, 0.5, 0.4772], ["Si", 0.8333, 0.8333, 0.4772], ["Si", 0.6667, 1.0, 0.4772], ["Si", 0.8333, 0.3333, 0.4772], ["Si", 0.0, 0.6667, 0.4772], ["Si", 0.0, 0.1667, 0.4772], ["C", 0.1667, 0.6667, 0.4637], ["C", 0.3333, 0.0, 0.4637], ["C", 0.1667, 0.1667, 0.4637], ["C", 0.3333, 0.5, 0.4637], ["C", 0.5, 0.8333, 0.4637], ["C", 0.5, 0.3333, 0.4637], ["C", 0.6667, 0.6667, 0.4637], ["C", 0.8333, 0.0, 0.4637], ["C", 0.6667, 0.1667, 0.4637], ["C", 0.8333, 0.5, 0.4637], ["C", 0.0, 0.8333, 0.4637], ["C", 0.0, 0.3333, 0.4637], ["Si", 0.1667, 0.6667, 0.4235], ["Si", 0.3333, 0.0, 0.4235], ["Si", 0.1667, 0.1667, 0.4235], ["Si", 0.3333, 0.5, 0.4235], ["Si", 0.5, 0.8333, 0.4235], ["Si", 0.5, 0.3333, 0.4235], ["Si", 0.6667, 0.6667, 0.4235], ["Si", 0.8333, 0.0, 0.4235], ["Si", 0.6667, 0.1667, 0.4235], ["Si", 0.8333, 0.5, 0.4235], ["Si", 0.0, 0.8333, 0.4235], ["Si", 0.0, 0.3333, 0.4235], ["C", 1.0, 0.5, 0.4102], ["C", 0.1667, 0.8333, 0.4102], ["C", 0.0, 0.0, 0.4102], ["C", 0.1667, 0.3333, 0.4102], ["C", 0.3333, 0.6667, 0.4102], ["C", 0.3333, 0.1667, 0.4102], ["C", 0.5, 0.5, 0.4102], ["C", 0.6667, 0.8333, 0.4102], ["C", 0.5, 1.0, 0.4102], ["C", 0.6667, 0.3333, 0.4102], ["C", 0.8333, 0.6667, 0.4102], ["C", 0.8333, 0.1667, 0.4102], ["Si", 1.0, 0.5, 0.3698], ["Si", 0.1667, 0.8333, 0.3698], ["Si", 0.0, 0.0, 0.3698], ["Si", 0.1667, 0.3333, 0.3698], ["Si", 0.3333, 0.6667, 0.3698], ["Si", 0.3333, 0.1667, 0.3698], ["Si", 0.5, 0.5, 0.3698], ["Si", 0.6667, 0.8333, 0.3698], ["Si", 0.5, 1.0, 0.3698], ["Si", 0.6667, 0.3333, 0.3698], ["Si", 0.8333, 0.6667, 0.3698], ["Si", 0.8333, 0.1667, 0.3698], ["C", 0.1667, 0.6667, 0.3563], ["C", 0.3333, 0.0, 0.3563], ["C", 0.1667, 0.1667, 0.3563], ["C", 0.3333, 0.5, 0.3563], ["C", 0.5, 0.8333, 0.3563], ["C", 0.5, 0.3333, 0.3563], ["C", 0.6667, 0.6667, 0.3563], ["C", 0.8333, 0.0, 0.3563], ["C", 0.6667, 0.1667, 0.3563], ["C", 0.8333, 0.5, 0.3563], ["C", 0.0, 0.8333, 0.3563], ["C", 0.0, 0.3333, 0.3563], ["H", 0.1667, 0.6667, 0.3335], ["H", 0.3333, 0.0, 0.3335], ["H", 0.1667, 0.1667, 0.3335], ["H", 0.3333, 0.5, 0.3335], ["H", 0.5, 0.8333, 0.3335], ["H", 0.5, 0.3333, 0.3335], ["H", 0.6667, 0.6667, 0.3335], ["H", 0.8333, 0.0, 0.3335], ["H", 0.6667, 0.1667, 0.3335], ["H", 0.8333, 0.5, 0.3335], ["H", 0.0, 0.8333, 0.3335], ["H", 0.0, 0.3333, 0.3335], ["Si", 0.9934, 0.4972, 0.9997], ["Si", 0.1724, 0.8336, 0.9992], ["Si", 1.0, 0.9994, 0.9996], ["Si", 0.1651, 0.3346, 0.9991], ["Si", 0.3386, 0.6696, 0.0003], ["Si", 0.3278, 0.1643, 0.9989], ["Si", 0.5013, 0.4986, 0.0081], ["Si", 0.6687, 0.8386, 0.9991], ["Si", 0.5015, 0.0026, 0.9981], ["Si", 0.6639, 0.3324, 0.0001], ["Si", 0.8394, 0.6693, 0.9989], ["Si", 0.8385, 0.1679, 0.0003], ["C", 0.1671, 0.6636, 0.0124], ["C", 0.3347, 0.0017, 0.013], ["C", 0.165, 0.1685, 0.0128], ["C", 0.3338, 0.4998, 0.0135], ["C", 0.5009, 0.8353, 0.0133], ["C", 0.4969, 0.3299, 0.014], ["C", 0.6696, 0.6684, 0.0123], ["C", 0.8351, 0.0, 0.0138], ["C", 0.6698, 0.1687, 0.0129], ["C", 0.8306, 0.5003, 0.0134], ["C", 0.0035, 0.8342, 0.013], ["C", 0.0015, 0.3357, 0.0135], ["Si", 0.1668, 0.6665, 0.0531], ["Si", 0.3333, 0.0, 0.0531], ["Si", 0.1656, 0.1664, 0.0532], ["Si", 0.3324, 0.4995, 0.0545], ["Si", 0.5001, 0.8346, 0.0533], ["Si", 0.4991, 0.3316, 0.0546], ["Si", 0.6679, 0.6675, 0.0541], ["Si", 0.8335, 0.0002, 0.0536], ["Si", 0.6675, 0.1669, 0.0531], ["Si", 0.8333, 0.5, 0.0535], ["Si", 0.0011, 0.8336, 0.0532], ["Si", 0.9998, 0.3332, 0.0535], ["C", 0.1667, 0.5, 0.067], ["C", 0.3333, 0.8333, 0.067], ["C", 0.1667, 1.0, 0.067], ["C", 0.3333, 0.3333, 0.067], ["C", 0.5, 0.6667, 0.067], ["C", 0.5, 0.1667, 0.067], ["C", 0.6667, 0.5, 0.067], ["C", 0.8333, 0.8333, 0.067], ["C", 0.6667, 1.0, 0.067], ["C", 0.8333, 0.3333, 0.067], ["C", 0.0, 0.6667, 0.067], ["C", 0.0, 0.1667, 0.067], ["Si", 0.1667, 0.5, 0.1074], ["Si", 0.3333, 0.8333, 0.1074], ["Si", 0.1667, 1.0, 0.1074], ["Si", 0.3333, 0.3333, 0.1074], ["Si", 0.5, 0.6667, 0.1074], ["Si", 0.5, 0.1667, 0.1074], ["Si", 0.6667, 0.5, 0.1074], ["Si", 0.8333, 0.8333, 0.1074], ["Si", 0.6667, 1.0, 0.1074], ["Si", 0.8333, 0.3333, 0.1074], ["Si", 0.0, 0.6667, 0.1074], ["Si", 0.0, 0.1667, 0.1074], ["C", 0.1667, 0.6667, 0.1209], ["C", 0.3333, 0.0, 0.1209], ["C", 0.1667, 0.1667, 0.1209], ["C", 0.3333, 0.5, 0.1209], ["C", 0.5, 0.8333, 0.1209], ["C", 0.5, 0.3333, 0.1209], ["C", 0.6667, 0.6667, 0.1209], ["C", 0.8333, 0.0, 0.1209], ["C", 0.6667, 0.1667, 0.1209], ["C", 0.8333, 0.5, 0.1209], ["C", 0.0, 0.8333, 0.1209], ["C", 0.0, 0.3333, 0.1209], ["Si", 0.1667, 0.6667, 0.1612], ["Si", 0.3333, 0.0, 0.1612], ["Si", 0.1667, 0.1667, 0.1612], ["Si", 0.3333, 0.5, 0.1612], ["Si", 0.5, 0.8333, 0.1612], ["Si", 0.5, 0.3333, 0.1612], ["Si", 0.6667, 0.6667, 0.1612], ["Si", 0.8333, 0.0, 0.1612], ["Si", 0.6667, 0.1667, 0.1612], ["Si", 0.8333, 0.5, 0.1612], ["Si", 0.0, 0.8333, 0.1612], ["Si", 0.0, 0.3333, 0.1612], ["C", 1.0, 0.5, 0.1745], ["C", 0.1667, 0.8333, 0.1745], ["C", 0.0, 0.0, 0.1745], ["C", 0.1667, 0.3333, 0.1745], ["C", 0.3333, 0.6667, 0.1745], ["C", 0.3333, 0.1667, 0.1745], ["C", 0.5, 0.5, 0.1745], ["C", 0.6667, 0.8333, 0.1745], ["C", 0.5, 1.0, 0.1745], ["C", 0.6667, 0.3333, 0.1745], ["C", 0.8333, 0.6667, 0.1745], ["C", 0.8333, 0.1667, 0.1745], ["Si", 1.0, 0.5, 0.2149], ["Si", 0.1667, 0.8333, 0.2149], ["Si", 0.0, 0.0, 0.2149], ["Si", 0.1667, 0.3333, 0.2149], ["Si", 0.3333, 0.6667, 0.2149], ["Si", 0.3333, 0.1667, 0.2149], ["Si", 0.5, 0.5, 0.2149], ["Si", 0.6667, 0.8333, 0.2149], ["Si", 0.5, 1.0, 0.2149], ["Si", 0.6667, 0.3333, 0.2149], ["Si", 0.8333, 0.6667, 0.2149], ["Si", 0.8333, 0.1667, 0.2149], ["C", 0.1667, 0.6667, 0.2283], ["C", 0.3333, 0.0, 0.2283], ["C", 0.1667, 0.1667, 0.2283], ["C", 0.3333, 0.5, 0.2283], ["C", 0.5, 0.8333, 0.2283], ["C", 0.5, 0.3333, 0.2283], ["C", 0.6667, 0.6667, 0.2283], ["C", 0.8333, 0.0, 0.2283], ["C", 0.6667, 0.1667, 0.2283], ["C", 0.8333, 0.5, 0.2283], ["C", 0.0, 0.8333, 0.2283], ["C", 0.0, 0.3333, 0.2283], ["H", 0.1667, 0.6667, 0.2511], ["H", 0.3333, 0.0, 0.2511], ["H", 0.1667, 0.1667, 0.2511], ["H", 0.3333, 0.5, 0.2511], ["H", 0.5, 0.8333, 0.2511], ["H", 0.5, 0.3333, 0.2511], ["H", 0.6667, 0.6667, 0.2511], ["H", 0.8333, 0.0, 0.2511], ["H", 0.6667, 0.1667, 0.2511], ["H", 0.8333, 0.5, 0.2511], ["H", 0.0, 0.8333, 0.2511], ["H", 0.0, 0.3333, 0.2511], ["O", 0.459, 0.29, 0.8979], ["Zr", 0.9022, 0.7523, 0.7171], ["Y", 0.4613, 0.1471, 0.9336], ["Y", 0.9748, 0.6044, 0.8682], ["Y", 0.2118, 0.2165, 0.6428], ["Y", 0.4295, 0.7495, 0.8076], ["O", 0.8388, 0.6664, 0.6764], ["Y", 0.2587, 0.8028, 0.7164], ["O", 0.1812, 0.8278, 0.9647], ["O", 0.1869, 0.6366, 0.862], ["O", 0.1171, 0.0498, 0.9068], ["Y", 0.7881, 0.2353, 0.7581], ["Zr", 0.9325, 0.1098, 0.8275], ["O", 0.6391, 0.7705, 0.7968], ["N", 0.0424, 0.3605, 0.9032], ["O", 0.6456, 0.8231, 0.6208], ["O", 0.3671, 0.1498, 0.8272], ["N", 0.9922, 0.3278, 0.8429], ["O", 0.8371, 0.6629, 0.62], ["O", 0.1653, 0.3525, 0.9641], ["Y", 0.2187, 0.0947, 0.7106], ["N", 0.6696, 0.8427, 0.9632], ["O", 0.7847, 0.3948, 0.8691], ["O", 0.7432, 0.9101, 0.6785], ["O", 0.4987, 0.8147, 0.8504], ["N", 0.7001, 0.6826, 0.7342], ["O", 0.4633, 0.9282, 0.6808], ["O", 0.3602, 0.0251, 0.7337], ["O", 0.6201, 0.5726, 0.9234], ["O", 0.3443, 0.1529, 0.618], ["Y", 0.5595, 0.1505, 0.7042], ["N", 0.178, 0.8129, 0.6216], ["O", 0.282, 0.8315, 0.7908], ["Y", 0.7561, 0.3692, 0.8205], ["O", 0.6427, 0.3369, 0.9658], ["N", 0.0153, 0.0164, 0.6244], ["Y", 0.3733, 0.8012, 0.8855], ["O", 0.9077, 0.621, 0.8263], ["N", 0.4742, 0.4817, 0.6217], ["O", 0.9276, 0.4396, 0.7859], ["O", 0.8692, 0.12, 0.7879], ["O", 0.8393, 0.0602, 0.9065], ["O", 0.9862, 0.6543, 0.9126], ["Y", 0.5831, 0.431, 0.6547], ["Y", 0.9016, 0.1077, 0.7062], ["Y", 0.7856, 0.4888, 0.9354], ["O", 0.9727, 0.4885, 0.9648], ["N", 0.3598, 0.5685, 0.9039], ["Zr", 0.7715, 0.713, 0.82], ["O", 0.1352, 0.2109, 0.8095], ["O", 0.6313, 0.4766, 0.8035], ["O", 0.5653, 0.8501, 0.9117], ["O", 0.7524, 0.0792, 0.8532], ["O", 0.1259, 0.5495, 0.6746], ["O", 0.3121, 0.3559, 0.86], ["Y", 0.2128, 0.4588, 0.7059], ["O", 0.9047, 0.7859, 0.784], ["O", 0.992, 0.4942, 0.6195], ["Y", 0.3934, 0.0785, 0.7843], ["O", 0.0277, 0.3142, 0.7394], ["Zr", 0.8362, 0.2384, 0.8833], ["Y", 0.0501, 0.8589, 0.936], ["N", 0.4382, 0.5596, 0.6795], ["Y", 0.8041, 0.9039, 0.764], ["Y", 0.5631, 0.7512, 0.7084], ["Y", 0.7107, 0.877, 0.8726], ["Y", 0.3827, 0.6037, 0.64], ["Y", 0.8357, 0.8333, 0.646], ["O", 0.7048, 0.0185, 0.7357], ["O", 0.3247, 0.1699, 0.9646], ["Y", 0.0211, 0.6638, 0.6506], ["O", 0.1541, 0.8815, 0.6845], ["N", 0.5145, 0.0125, 0.9623], ["Y", 0.0413, 0.6895, 0.7848], ["O", 0.3494, 0.6534, 0.9651], ["O", 0.639, 0.6294, 0.8592], ["Zr", 0.1724, 0.4378, 0.8673], ["O", 0.623, 0.1902, 0.7906], ["O", 0.4972, 0.9908, 0.6188], ["N", 0.981, 0.9656, 0.7256], ["O", 0.7763, 0.2017, 0.6787], ["Y", 0.0423, 0.1686, 0.9321], ["O", 0.3368, 0.9766, 0.8972], ["O", 0.6783, 0.3302, 0.7334], ["Y", 0.3331, 0.9896, 0.6488], ["Y", 0.9771, 0.3317, 0.6508], ["Zr", 0.684, 0.026, 0.9408], ["Y", 0.1516, 0.5239, 0.9378], ["Y", 0.3738, 0.3502, 0.8127], ["O", 0.3023, 0.5194, 0.8044], ["Y", 0.6588, 0.0137, 0.6495], ["O", 0.3484, 0.6699, 0.7291], ["O", 0.3877, 0.283, 0.7672], ["O", 0.6921, 0.2084, 0.9167], ["Zr", 0.4903, 0.4863, 0.8869], ["O", 0.6636, 0.3419, 0.6217], ["O", 0.8568, 0.1649, 0.9654], ["Y", 0.605, 0.4573, 0.756], ["O", 0.851, 0.6747, 0.9641], ["O", 0.0423, 0.7, 0.7375], ["N", 0.1039, 0.245, 0.681], ["O", 0.1678, 0.3693, 0.6196], ["Y", 0.2849, 0.1209, 0.8726], ["N", 0.4124, 0.206, 0.6782], ["O", 0.8301, 0.1657, 0.6198], ["Y", 0.0927, 0.3635, 0.7863], ["N", 0.8853, 0.9066, 0.8417], ["O", 0.0038, 0.9985, 0.9647], ["Zr", 0.5207, 0.6814, 0.9383]]}, "definitions": "The barrier for holes is the channel's valence edge less the insulator's, and that for electrons is the insulator's conduction edge less the channel's. By our own rule, the glass's valence edge passes over one filled level for every 20 anions, which in oxides usually puts it 0.2 to 0.7 eV under the highest, and with nitrogen can put it further. Its conduction edge passes over up to as many empty levels that are spread over fewer than ten atoms.", "run_times": ["r²SCAN and HSE06 on the channel's crystal (8 atoms): 8 s on 16 vCPUs (Intel Xeon).", "melt, quench and vibrations of the glass with PET-MAD, 6 runs (98 atoms): 1,208 to 3,097 s each on 4 vCPUs (AMD EPYC).", "r²SCAN relaxation of the glass in the DFT code, 6 runs (98 atoms): 235 to 694 s each on 16 vCPUs (Intel Xeon).", "levels of the glass in the DFT code, once with HSE06 and twice with dielectric-dependent PBE0, 6 runs (98 atoms): 285 to 454 s each on 16 vCPUs (AMD EPYC, Intel Xeon).", "melt and quench of the insulator on the channel with PET-MAD, 10 runs (277 atoms): 900 to 1,096 s each on 16 vCPUs (AMD EPYC, Intel Xeon).", "r²SCAN relaxation of the stack in the DFT code, 10 runs (373 atoms): 287 to 965 s each on 16 vCPUs (Intel Xeon)."]}